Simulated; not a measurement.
{"property": "capture of carriers at a defect's level", "host": "zircon, ZrSiO₄", "formula": "ZrSiO4", "space_group": "I4_1/amd", "defect": "La on a site of Zr", "symbol": "La_Zr", "level": "(0/-1)", "series": ["Capture at the levels of La_Zr in zircon, ZrSiO₄", "Capture at the (0/-1) level of La_Zr in zircon, ZrSiO₄, alone and with a neighbouring defect", "Capture at the (0/-1) level of defects on a site of Zr in zircon, ZrSiO₄", "Capture at the (0/-1) level of La on a cation's site, in several hosts"], "method": "Every value is calculated by DFT, and not measured, in our plane-wave PAW DFT code. Each is under its method's name: the screened hybrid HSE06; DD-r²SCAN, which is r²SCAN with a share of 1/ε∞ = 0.257 of unscreened exact exchange; the middle-range hybrid HISS; or plain r²SCAN, whose gap is too narrow. The cell has 180 sites, on r²SCAN's lattice, with one mean-value k-point and smooth cutoffs centred on 510 eV (HSE06 and HISS) and 540 eV (DD-r²SCAN and r²SCAN). Each charge's start came from a search of many sites, shapes and spins in r²SCAN and HSE06, on an earlier build. HSE06 relaxed those starts. To find two states that a downhill path joins, one charge's structure is then given the other charge and relaxed. Each method relaxed both states at those spins, and followed each along the line through the minima, with closed shells kept unpolarised. Lower electronic states were searched for at both minima's structures, and not at the other points. The points take a looser SCF tolerance than the default, which moved a test's energy by under 0.2 meV. Where the carrier leaves its orbital on the defect, the difference of the two curves is extended as a straight line. Levels have Kumagai and Oba's correction (Phys. Rev. B 89, 195205), and count from that method's own band edges. The ions beyond the cell are added, as a second vibration that a point charge displaces, to the relaxation energies, Huang–Rhys factors, light, barriers and cross-sections. Cross-sections follow Alkauskas, Yan and Van de Walle (Phys. Rev. B 90, 075202), on each method's anharmonic curves. All take HSE06's electron–phonon coupling with the bands within 26 meV of the edge, uncorrected for the cell's charge, and a point charge's Sommerfeld factor at HSE06's harmonic mean mass. That analysis is by our own code. There is no spin–orbit coupling, dispersion term, vibrational entropy or narrowing of the gap by vibrations.", "lab_check": {"result": "This kind missed most of the marks that were set before it was compared with measurements. Only its levels passed. The figures are HSE06's, mostly for Si, Ge and GaN, and no gate oxide or silicon nitride was checked.", "levels": "Passed in HSE06 and DD-r²SCAN, and missed in the other two. 55 of 57 were found, and missed by 0.13 eV on average (10% of the gap), and by up to 0.67. DD-r²SCAN's missed by 0.13, HISS's by 0.18 and r²SCAN's by 0.28. Differences within a host missed by 0.14 eV, which is 90% of their mean size, though those over 0.2 eV had the right sign in 93% of pairs. The only three in oxides (Ga₂O₃ and ZnO) were all about 0.4 eV too shallow (34 to 71% of their depth). HSE06's gaps of GaN and AlN are 8% too narrow, and the other hybrids' 5 to 16% too wide. Oxides' gaps may be further off.", "relaxation_energies": "Missed. 20 were too large by 0.17 eV on average (53% of the measured mean), as an offset and not a factor, and the other hybrids' were larger still. In GaN about 0.07 eV of that comes from how the measured ones are defined. Changes within a host were good to 28%, and those over 0.1 eV had the right sign in 96% of pairs. Ten phonon energies were 37% too low, largely as they leave out the ions beyond the cell.", "light": "Missed. All 16 energies were too low, by 0.45 eV on average (17%; DD-r²SCAN's missed by 12% and HISS's by 11%) and by up to 1.3 in ZnO, though changes over 0.2 eV within a host all had the right sign. Ten widths in GaN were within 11% on average, but their order was unreliable.", "cross_sections": "Missed badly. 30 of 44 got a value. The 16 that release under three times their relaxation energy were off by a median factor of 10, and by up to 10⁵. The other 14 were off by a median factor of about 6,000, and by up to 10¹⁰ or more, nearly all too low, as were all 7 at attractive centres.", "barriers": "Missed. The cross-sections' own had a value for only 11, which missed by 0.02 eV on average, or as much as their size. Of the 16 classical barriers on the curves, 8 were under 0.1 eV, and the rest were 0.12 to 2.3 eV. So a high barrier or a small cross-section here doesn't show that the real capture is slow."}, "known_error": "A random sample, of 69 levels of 25 defects, was repeated in HSE06 in a cell about twice as large, at one k-point. In gaps over 2 eV the levels moved by 0.3% of the gap on average, the relaxation energies by 1.5% of their mean and the barriers by 5% of theirs. In narrower gaps those were 1.3%, 7% and 27%, the last mostly in a few cases. Cross-sections typically moved under twofold, but at worst by over 10⁵ (in Ge). By the later, fuller set of those repeats, about one in nine distances between the minima, and one in seven Huang–Rhys factors, moved by 10% or more. Searching 26 crossings in all coordinates changed their barriers by about 20% of their mean, and lowered 5 by over 0.1 eV. In a small cell, VASP's HSE06 repeated 172 sums of the two relaxation energies to 0.3% of their mean in the wider gaps, and to 0.5% in the narrower. In one more it ended in another electronic state, and was 55% higher. A barrier that rests on an extended curve is rough. Searching 61 defects again, with three times the random moves, found a lower state at 7 of their 183 stable charges (4%).", "definitions": "Q is the mass-weighted distance along the straight line from the higher charge's minimum (x = 0) to the lower's (x = 1). A charge's relaxation energy is its energy at the other's structure above its own minimum. Its phonon energy is from the cell's curvature along Q about that minimum, and its Huang–Rhys factor counts the phonons in its relaxation. A barrier on the curves is the least classical energy at which the two states meet, with the carrier at its band's edge. Tunnelling or a crossing off the line can make a real activation energy far lower, and a repulsive centre's field adds to it. Marcus's is (released − λ)²/4λ, for the mean relaxation energy λ, where the two are within twofold. A capture is inverted if it releases more than the final charge's relaxation energy. Light's energies are vertical ones, between the level and that band's edge. They're given where they lie in the gap and both charges keep the carrier on the defect, and don't show that it glows. A width is at half height, for a Gaussian. It takes one vibration along the line for all those in the cell, and so is narrower than they would give wherever soft and stiff ones both take part. A cross-section is for direct capture by many phonons alone, into one final structure, and is the coefficient over √(3kT/m), with the density-of-states mass. It leaves out capture through excited or hydrogen-like states, other vibrations, Auger capture and light, so a real one can be far larger. The carrier is taken to be in its band, though many oxides trap holes by themselves. A host's atom between the sites, with an empty site beside it, has sometimes just swung aside by about 1 Å, with its bonds whole. A small v is a vacancy.", "notes_with_values_in_HSE06_unless_they_name_another_method": ["Some of these results are doubtful; see the notes after them."], "band_gap_eV": {"HSE06": 6.46, "DD-r²SCAN": 7.68, "HISS": 7.42, "r²SCAN": 5.24}, "level_above_valence_band_eV": {"HSE06": 0.5, "DD-r²SCAN": 1.1, "HISS": 0.92, "r²SCAN": 0.1}, "distance_between_the_minima_u½Å": {"HSE06": 3.21, "DD-r²SCAN": 3.16, "HISS": 3.21, "r²SCAN": 0.41}, "longest_move_of_an_atom_Å": {"HSE06": 0.44, "DD-r²SCAN": 0.4, "HISS": 0.4, "r²SCAN": 0.01}, "part_of_each_relaxation_energy_from_ions_beyond_the_cell_eV": 0.29, "states": [{"charge": 0, "net_spin_μB": 1, "structure_in_HSE06": "One La lies on an 8-fold site of Zr, with 8 O at 2.32 to 2.48 Å.", "relaxation_is_a_rough_one_from_an_extended_curve_in": "HSE06 and r²SCAN", "relaxation_energy_eV": {"HSE06": 1.15, "r²SCAN": 0.33}, "phonon_energy_meV": {"HSE06": 30, "DD-r²SCAN": 33, "HISS": 34, "r²SCAN": 40}, "Huang_Rhys_factor": {"HSE06": 31.0, "DD-r²SCAN": 21.0, "HISS": 24.0, "r²SCAN": 3.9}}, {"charge": -1, "net_spin_μB": 0, "structure_in_HSE06": "One La lies on an 8-fold site of Zr, with 8 O at 2.33 to 2.46 Å.", "relaxation_energy_eV": {"HSE06": 1.7, "DD-r²SCAN": 1.75, "HISS": 1.82, "r²SCAN": 0.34}, "phonon_energy_meV": {"HSE06": 35, "DD-r²SCAN": 37, "HISS": 37, "r²SCAN": 50}, "Huang_Rhys_factor": {"HSE06": 43.0, "DD-r²SCAN": 43.0, "HISS": 44.0, "r²SCAN": 4.0}}], "electron_capture": {"reaction": "La_Zr(0) + e⁻ → La_Zr(-1)", "centre": "neutral", "energy_released_eV": {"HSE06": 5.96, "DD-r²SCAN": 6.58, "HISS": 6.5, "r²SCAN": 5.14}, "barrier_rests_on_an_extended_curve_in": "DD-r²SCAN, HISS and r²SCAN", "barrier_on_the_curves_eV": {"DD-r²SCAN": "over 2.5", "HISS": "over 2.5", "r²SCAN": "over 2.5"}, "emitted_light_eV": {"HSE06": 4.27, "DD-r²SCAN": 4.83, "HISS": 4.68, "r²SCAN": 4.8}, "its_width_at_0_K_eV": {"HSE06": 0.68, "DD-r²SCAN": 0.68, "HISS": 0.68, "r²SCAN": 0.42}, "absorbed_light_that_frees_the_carrier_eV": {"DD-r²SCAN": 7.47}, "doubts_on_the_cross_section": "In HSE06 the capture releases over three times its relaxation energy, where one vibration gives far too little, and other routes usually take over.", "direct_multiphonon_cross_section_at_300_K_cm²": {"HSE06": "under 1e-24", "DD-r²SCAN": "under 1e-24", "HISS": "under 1e-24"}, "in_HSE06": {"coupling_eV_per_u½Å": 0.049, "coupling_taken_at": "La_Zr(0)", "Sommerfeld_factor_at_300_K": 1.0}}, "hole_capture": {"reaction": "La_Zr(-1) + h⁺ → La_Zr(0)", "centre": "attractive", "energy_released_eV": {"HSE06": 0.5, "DD-r²SCAN": 1.1, "HISS": 0.92, "r²SCAN": 0.1}, "barrier_rests_on_an_extended_curve_in": "HSE06, DD-r²SCAN, HISS and r²SCAN", "barrier_on_the_curves_eV": {"DD-r²SCAN": 0.02, "HISS": 0.07, "r²SCAN": 0.04}, "emitted_light_eV": {"DD-r²SCAN": 0.21}, "absorbed_light_that_frees_the_carrier_eV": {"HSE06": 2.19, "DD-r²SCAN": 2.85, "HISS": 2.73, "r²SCAN": 0.44}, "doubts_on_the_cross_section": "An attractive centre often captures much faster through its hydrogen-like states. A value over 1.1e-14 cm² passes what s-wave scattering allows at 300 K, so it only shows that the capture is very fast.", "direct_multiphonon_cross_section_at_300_K_cm²": {"HSE06": 8.1e-15, "DD-r²SCAN": 1.7e-13, "HISS": 2.8e-14}, "its_range_among_the_hybrids_in_decades": 1.3, "in_HSE06": {"coupling_eV_per_u½Å": 0.02, "coupling_taken_at": "La_Zr(0)", "Sommerfeld_factor_at_300_K": 20.0, "coefficient_at_300_K_cm³_per_s": 4.8e-08, "cross_section_cm²": {"150 K": 4.5e-15, "450 K": 1.1e-14}, "its_activation_energy_near_300_K_eV": 0.02}}, "agreement_between_methods": {"the_level_lies": {"in the gap's lower half": "HSE06, DD-r²SCAN, HISS and r²SCAN"}, "the_lower_barrier_on_the_curves_is": {"the hole's": "HSE06, DD-r²SCAN, HISS and r²SCAN"}, "the_electron's_capture_is": {"inverted": "HSE06, DD-r²SCAN, HISS and r²SCAN"}}, "atoms_in_HSE06": {"orbital_that_takes_the_carrier": "By Löwdin's projections at x = 0.5 and one k-point, which can make like atoms differ, it has 38% on O9 (mostly p), 22% on O12 (mostly p) and 12% on O6 (mostly p), and 30% on the half of the atoms that is furthest from the defect.", "bonds_and_near_distances_that_change_most_Å_from_0_to_-1": ["O9–Zr1 2.920 → 2.388", "O9–O12 2.26 → 2.76", "O6–La1 2.460 → 2.329", "Zr3–O12 2.214 → 2.123", "Zr1–O10 2.190 → 2.279", "Zr1–O11 2.196 → 2.280", "Zr2–O13 2.188 → 2.261"], "columns": "atom | place at x = 0, in Å from the defect's middle | move to x = 1, in Å | moments at x = 0 and 1, in μB | Bader charges likewise", "nearest_atoms": ["La1 | 0.00 0.00 0.00 | 0.00 0.04 -0.01 | 0.01 0.00 | 2.27 2.26", "O1 | -2.29 0.05 -0.39 | -0.01 0.00 0.00 | 0.00 0.00 | -1.54 -1.54", "O2 | 2.29 0.04 -0.40 | 0.01 0.00 0.01 | 0.00 0.00 | -1.54 -1.54", "O3 | 0.01 2.31 0.37 | 0.00 0.04 -0.01 | 0.00 0.00 | -1.54 -1.54", "O4 | 1.29 0.02 2.08 | 0.01 0.02 0.00 | 0.00 0.00 | -1.55 -1.55", "O5 | -1.28 0.01 2.08 | -0.01 0.03 0.00 | 0.00 0.00 | -1.55 -1.55", "O6 | 0.03 -2.44 0.31 | -0.03 0.18 0.05 | 0.08 0.00 | -1.51 -1.54", "O7 | 0.00 -1.23 -2.13 | 0.00 -0.02 0.02 | 0.00 0.00 | -1.53 -1.55", "O8 | 0.01 1.33 -2.09 | -0.01 0.00 -0.02 | 0.00 0.00 | -1.54 -1.55", "Zr1 | -0.01 -3.23 -1.67 | 0.01 -0.06 0.14 | 0.00 0.00 | 2.81 2.81", "O9 | -0.24 -4.80 0.78 | 0.24 0.17 -0.33 | 0.52 0.00 | -1.15 -1.53", "O10 | -1.22 -3.30 -3.49 | 0.00 -0.01 0.04 | 0.00 0.00 | -1.53 -1.53", "O11 | 1.22 -3.30 -3.49 | 0.00 -0.01 0.04 | 0.00 0.00 | -1.53 -1.53", "Zr2 | 0.03 -6.73 -0.04 | -0.02 0.10 0.02 | 0.00 0.00 | 2.80 2.81", "O12 | -1.17 -6.53 1.91 | -0.05 -0.10 0.00 | 0.32 0.00 | -1.31 -1.53", "Zr3 | -3.34 -6.55 1.48 | 0.05 -0.02 0.01 | 0.00 0.00 | 2.81 2.81", "O13 | 0.01 -7.81 -1.95 | -0.01 -0.01 0.00 | 0.00 0.00 | -1.53 -1.53"]}, "curves_in_HSE06": {"columns": "x | Q in u½Å | the cell's energy in eV above its own minimum, of La_Zr(0) | of La_Zr(-1). Brackets mark a point that the curve leaves out, as one charge's electrons are changing their state there or before it, and a dash one that wasn't obtained.", "points": ["-1.21 | -3.88 | 2.648 | 8.337", "-0.94 | -3.02 | 1.440 | 6.086", "-0.66 | -2.11 | 0.633 | 4.198", "-0.39 | -1.25 | 0.200 | 2.819", "0.00 | 0.00 | 0.000 | 1.404", "0.25 | 0.80 | 0.063 | 0.784", "0.50 | 1.61 | 0.208 | 0.351", "0.75 | 2.41 | (0.324) | 0.090", "1.00 | 3.21 | (0.323) | 0.000", "1.31 | 4.22 | (0.469) | 0.163", "1.59 | 5.11 | (0.920) | 0.641", "1.84 | 5.92 | (1.698) | 1.449", "2.08 | 6.67 | (2.873) | 2.657"]}, "host_crystal": {"primitive_cell_Å": ["3.3114 3.3114 2.9940", "-3.3114 -3.3114 2.9940", "3.3114 -3.3114 -2.9940"], "supercell_matrix": [[-3, -2, -2], [2, 0, -1], [0, -1, 2]], "nearest_image_Å": 13.8, "means_over_directions_in_r²SCAN": {"optical_permittivity": 3.89, "static_permittivity": 12.4, "mean_longitudinal_optical_phonon_meV": 97}, "masses_of_one_band_and_valley_in_HSE06": {"electron": {"density_of_states": 4.3, "harmonic_mean": 3.1}, "hole": {"density_of_states": 3.8, "harmonic_mean": 2.2}}}, "notes_on_the_results": {"notes_with_values_in_HSE06_unless_they_name_another_method": ["In DD-r²SCAN and HISS the carrier changes its orbital on the defect between the minima. The curves keep to one orbital, so barriers beyond that change are less sure.", "In r²SCAN La_Zr(0) has a partly filled level, so its values are less sure.", "In r²SCAN an atom ended over 0.25 Å from its start, so the values are for another structure than HSE06's.", "In r²SCAN the carrier moves to other atoms on the way to the conduction band, and the curves follow it. Its first orbital might give a lower barrier.", "In r²SCAN the carrier's orbital reaches across much of the cell, so its values may depend on the cell's size."]}, "run_times": ["HSE06 relaxation and search for lower electronic states in our DFT code, 3 runs (180 atoms): 25 to 38 s each on one H100.", "HSE06 in our DFT code: both charges' relaxations, the points of both curves, and the searches for lower electronic states (180 atoms): 249 s on one H100.", "HSE06 relaxation of the perfect supercell, and band edges in the primitive cell, in our DFT code (180 atoms): 14 s on one H100.", "HSE06 electron–phonon couplings with the band edges in our DFT code (180 atoms): 197 s on one H100.", "DD-r²SCAN in our DFT code: both charges' relaxations, the points of both curves, and the searches for lower electronic states (180 atoms): 328 s on one H100.", "DD-r²SCAN relaxation of the perfect supercell, and band edges in the primitive cell, in our DFT code (180 atoms): 16 s on one H100.", "HISS in our DFT code: both charges' relaxations, the points of both curves, and the searches for lower electronic states (180 atoms): 284 s on one H100.", "HISS relaxation of the perfect supercell, and band edges in the primitive cell, in our DFT code (180 atoms): 27 s on one H100.", "r²SCAN in our DFT code: both charges' relaxations, the points of both curves, and the searches for lower electronic states (180 atoms): 1,369 s on 32 vCPUs (AMD EPYC 9755).", "r²SCAN relaxation of the perfect supercell, and band edges in the primitive cell, in our DFT code (180 atoms): 18 s on 32 vCPUs (AMD EPYC)."]}